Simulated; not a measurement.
{"formula": "ZrNi4P2", "space_group": "P4_2/mnm", "property": "electric field gradients and quadrupole couplings", "method": {"name": "r²SCAN", "program": "our DFT code", "known_error": "In our tests on 74 crystals, 83 quadrupole couplings of various elements lay typically 10% from the measured ones, and within 25% four times in five, though small ones can be far off."}, "notes": ["The gradients are for atoms at rest. Vzz is the tensor's principal value of largest size. A coupling is the size of eQVzz/h, for the isotope's tabulated quadrupole moment Q (Stone, IAEA, INDC(NDS)-0833, 2021).", "The gradient at Ni is less sure than the known error says. In our repeats of gradients over 0.3 × 10²¹ V/m² that passed our other checks, our DFT code's and VASP's sizes differed by over a quarter at 17 of 48 sites of Ni and 12 of 44 of Ir, against 4% of all others."], "caution": "Some of these results are doubtful; see the notes after them.", "structure": {"cell": {"a": 6.895, "c": 3.546}, "sites": [["Zr", "2a", 0, 0, 0], ["Ni", "8i", 0.1656, 0.5843, 0], ["P", "4f", 0.2803, 0.2803, 0]], "relaxed_in": "r²SCAN", "starting_structure": "a calculated one from the Materials Project"}, "values": {"sites": {"Zr": {"Vzz_1e21_V_per_m2": -3.78, "asymmetry": 0.65, "isotope": "91Zr", "quadrupole_coupling_size_MHz": 16.1, "highest_NQR_line_MHz": 4.5}, "Ni": {"Vzz_1e21_V_per_m2": -2.17, "asymmetry": 0.65, "Vzz_axis": "at right angles to c", "isotope": "61Ni", "quadrupole_coupling_size_MHz": 8.48, "highest_NQR_line_MHz": 4.53}, "P": {"Vzz_1e21_V_per_m2": 1.3, "asymmetry": 0.46}}}, "ground_state": {"method": "r²SCAN", "program": "our DFT code", "energy_above_hull_meV_per_atom": 0, "magnetic_order": "none"}, "notes_on_the_results": {"notes": ["By Löwdin's projections, Ni's d orbitals hold 8.89 electrons, and dxy + dx²−y² − (dxz + dyz)/2 − dz² is −0.07, with z along the axis of Vzz. These counts move charge from anions to cations, so they compare only between sites with like neighbours, and to about 0.03 electron. A positive imbalance makes Vzz more positive, but uneven p orbitals, which aren't counted, often outweigh it.", "At Zr and P, a coarser mesh of k-points may change the gradient by up to a quarter, or by 0.04 × 10²¹ V/m² where it is small."]}, "run_times": {"this_property": ["Our DFT code, r²SCAN single point with electric field gradients (14 atoms, 1,078 k-points): 13 s on 16 vCPUs (AMD EPYC).", "Our DFT code, r²SCAN single point with electric field gradients (14 atoms, 504 k-points): 26 s on 4 vCPUs (AMD EPYC).", "Our DFT code, r²SCAN single point (14 atoms, 504 k-points): 33 s on 4 vCPUs (AMD EPYC).", "Together these used 7.4 vCPU-minutes."]}}